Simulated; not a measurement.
{"formula": "IrSe2", "space_group": "P-1", "property": "spin–orbit splittings at the band edges", "method": {"name": "r²SCAN with spin–orbit coupling", "program": "dft", "known_error": "In our tests on 11 semiconductors with no atom heavier than tellurium, r²SCAN's split-off energies were typically 5% under the measured ones (in Carrier and Wei, arXiv:cond-mat/0403409), while its gaps are usually too narrow, and its spin splittings have had only one test against measurement (Sakano et al., arXiv:1205.3005)."}, "notes": ["The bands, and so the gap, were made self-consistent with spin–orbit coupling, with no atom moved.", "The crystal has an inversion, which with time reversal keeps every level twofold, so no band's spins are split.", "Coordinates of k are in the reciprocal axes of the conventional cell."], "caution": "The crystal's structure or ground state is in some doubt; see the notes after the results.", "values": {"r²SCAN_gap_without_the_coupling_eV": 0.42, "r²SCAN_gap_with_the_coupling_eV": 0.41, "valence_top_at": "near k = (0.02, 0.2, −0.01)", "conduction_bottom_at": "near k = (0.33, 0.07, 0.11)", "valence_spin_splitting_meV": 0, "valence_spin_splitting_coefficient_α_eV_Å": 0, "conduction_spin_splitting_meV": 0, "conduction_spin_splitting_coefficient_α_eV_Å": 0}, "measured": ["Measured on IrSe2 (Pnma): optical gap 1.0 eV (298 K, approximate).", "Measured on IrSe2 (Pnma): optical gap 1.0 eV (300 K, direct, approximate)."], "structure": {"cell": {"a": 3.709, "b": 5.935, "c": 6.179, "alpha": 97.45, "beta": 105.66, "gamma": 96.57}, "sites": [["Ir", "2i", 0.1973, 0.2207, 0.0074], ["Se", "2i", 0.2001, 0.8698, 0.7489], ["Se", "2i", 0.375, 0.6273, 0.2167]], "relaxed_in": "r²SCAN+rVV10", "starting_structure": "a calculated one from the Alexandria database"}, "ground_state": {"method": "r²SCAN+rVV10", "program": "dft", "energy_above_hull_meV_per_atom": 66, "magnetic_order": "none"}, "notes_on_the_results": {"notes": ["Without the coupling, neither edge is a threefold level that lies clear of the other bands, so no split-off energy is given.", "The remaining notes are on the crystal's structure and ground state.", "The crystal lies 66 meV per atom above another structure of this formula, a measured one (COD 9009096) in space group Pnma.", "In r²SCAN+rVV10, a gap as narrow as this crystal's is often half the real one, or less."]}, "run_times": {"this_property": ["r²SCAN single point, 2 runs (6 atoms): 7 s (72 k-points) and 16 s (300 k-points) on 4 vCPUs (AMD EPYC).", "r²SCAN single point with band energies (6 atoms, 216 k-points, bands at 516 k-points): 11 s on 16 vCPUs (AMD EPYC).", "r²SCAN single point with band energies, 2 runs (6 atoms, 216 k-points): 17 s (bands at 75 k-points) and 18 s (bands at 45 k-points) on 4 vCPUs (AMD EPYC).", "r²SCAN+SOC single point with band energies (6 atoms, 128 k-points, with a search for the band edges over many further k-points): 15 s on 16 vCPUs (AMD EPYC).", "Together these used 11 vCPU-minutes."]}}